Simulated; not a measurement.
{"formula": "KMn(HCO2)3", "space_group": "C2/c", "property": "orbital make-up of the electronic states", "method": {"name": "r²SCAN+U (U = 1.7 eV on Mn), with Löwdin's projections of the states", "program": "our DFT code", "known_error": "In our tests on eleven compounds of Cr to Ni, VASP's U, which acts on other orbitals than our DFT code's, gave the d states 1 to 9 points more of the valence edge, in one made the lowest empty state another band's, and moved the d states' centre up by up to 0.4 eV and the anion's p down by up to 0.6 in the five where those were compared, while another choice of orbitals often changes a share by 10 to 60% of itself."}, "notes": ["Our DFT code projects the states on free atoms' orbitals, made orthogonal by Löwdin's method, and our own script averages over energy, so counts and shares are approximate.", "A shell's centre is the mean energy of the middle 80% of its filled states, over all its element's atoms, and its marks are the means around their 10% and 90% points. Its count includes its share of the bonds, so a formally empty shell has one too.", "Energies are from the valence-band top, and states are counted down to −12 eV, or −17 for K 3p. A shell may have gaps between its marks, so its centre is a mean and needn't be a level. Weight in a distant band can pull a mark far out, and the centre too.", "The U lowers the filled states of the shell that it acts on and raises the empty ones, so these figures depend on its size.", "The shares of the highest filled and the lowest empty state are means over any states that are degenerate with them. Those within 0.3 eV can differ, since a flatter band nearby can outweigh that state.", "The rest of the states lies in shells that aren't named, such as most elements' outer s, or in no orbital, as between the atoms. Most metals' empty p shells aren't projected on, so their neighbours' counts and shares take in part of that weight.", "The remaining notes are on the crystal's structure and ground state.", "In our tests on oxides of divalent Mn or Ni, the gap in r²SCAN with a U was mostly too narrow, by up to 1.8 eV.", "r²SCAN+U can choose the wrong magnetic order, or give one to a crystal that really has none."], "caution": "Some of these results are doubtful; see the notes after them.", "structure": {"cell": {"a": 10.818, "b": 9.128, "c": 7.005, "beta": 93.98}, "sites": [["K", "4e", 0, 0.0985, 0.25], ["Mn", "4c", 0.25, 0.25, 0], ["H", "4e", 0, 0.624, 0.25], ["H", "8f", 0.1212, 0.4397, 0.4869], ["C", "4e", 0, 0.7452, 0.25], ["C", "8f", 0.1807, 0.4367, 0.3648], ["O", "8f", 0.0627, 0.1911, 0.8828], ["O", "8f", 0.1661, 0.3292, 0.254], ["O", "8f", 0.2449, 0.0409, 0.1508]], "relaxed_in": "r²SCAN+U (U = 1.7 eV on Mn)", "starting_structure": "a calculated one from the Open Quantum Materials Database"}, "values": {"filled_shells": {"K 3p": {"electrons_per_atom": 6.0, "centre_eV": -12.32, "lower_mark_eV": -12.5, "upper_mark_eV": -12.2}, "Mn 3d": {"electrons_per_atom": 5.2, "centre_eV": -2.11, "lower_mark_eV": -4.6, "upper_mark_eV": -0.2}, "H 1s": {"electrons_per_atom": 0.8, "centre_eV": -6.56, "lower_mark_eV": -10.3, "upper_mark_eV": -1.8}, "C 2p": {"electrons_per_atom": 1.9, "centre_eV": -7.09, "lower_mark_eV": -10.1, "upper_mark_eV": -5.2}, "O 2p": {"electrons_per_atom": 4.8, "centre_eV": -4.22, "lower_mark_eV": -8.1, "upper_mark_eV": -1.8}}, "shares_within_0.3_eV_of_the_valence_band_top_percent": {"Mn 3d": 51, "O 2p": 42, "H 1s": 3, "C 2p": 1, "the rest": 4}, "shares_within_0.3_eV_of_the_conduction_band_bottom_percent": {"C 2p": 51, "O 2p": 32, "Mn 3d": 7, "H 1s": 1, "the rest": 9}, "shares_of_the_highest_filled_state_percent": {"Mn 3d": 49, "O 2p": 44, "H 1s": 4, "C 2p": 1, "the rest": 3}, "shares_of_the_lowest_empty_state_percent": {"C 2p": 52, "O 2p": 32, "H 1s": 2, "the rest": 15}}, "ground_state": {"method": "r²SCAN+U", "program": "our DFT code", "energy_above_hull_meV_per_atom": 114, "magnetic_order": "antiferromagnetic"}, "notes_on_the_results": {"notes": ["What a shell has below the lowest energy that is counted, as in the 2s bands of N, O and F, is left out, so its count can be short. That limit may run through a band here, so the marks and centres of H 1s and C 2p may depend on it.", "The highest energy at which K 3p holds most of the states is −12.23 eV, and the next band begins 1.55 eV above that."]}, "run_times": {"this_property": ["Our DFT code, r²SCAN+U single point with density of states (28 atoms, 4×4×4 k-mesh, 8×8×8 k-mesh for the density of states, spin-polarised): 3.4 min on 16 vCPUs (Intel Xeon)."]}}